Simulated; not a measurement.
{"formula": "Au3GaSb", "space_group": "P2_1/m", "property": "relaxed structure and formation energy", "method": {"name": "r²SCAN", "program": "dft", "known_error": "On compounds other than oxides and halides in our tests, it missed measured formation enthalpies by 0.06 eV per atom and volumes by 1.6% on average. Its competing phases and elements may have used any of our builds. Put on one zero, their energies agreed within 0.13 meV per atom in nine of ten, but about one magnetic run in fifty ended in another state."}, "notes": ["DFT took every step of the relaxation. No distortion of lower symmetry was looked for, except any that an order of spins or orbitals brings, so the crystal may be unstable against one.", "The values with spin–orbit coupling rest on a further run, with no atom moved. All the others leave it out.", "The hull is built from a list of measured and predicted phases of these elements, in the same method. Most of those were relaxed by a learned potential and then loosely by DFT, which in a few left the potential's cell as it was.", "In our tests the cohesive energies of 22 transition metals missed by 0.4 eV per atom on average, and a compound carries its elements' errors in proportion.", "The states at the Fermi level are averaged over about 0.1 eV.", "A label such as Au1 counts that element's sites, in the structure's order.", "The formation energy is relative to fcc Au, α-Ga and rhombohedral Sb.", "Our list of phases has no other structure of this formula, so none was compared."], "caution": "Some of these results are doubtful; see the notes after them.", "values": {"formation_energy_eV_per_atom": -0.032, "energy_above_hull_meV_per_atom": 79, "cohesive_energy_eV_per_atom": 3.16, "band_gap_eV": 0.0, "states_at_fermi_level_per_eV_per_atom": 0.31, "unenhanced_sommerfeld_coefficient_mJ_per_K2_per_mol_of_atoms": 0.73, "density_g_per_cm3": 11.2, "volume_Å3_per_atom": 23.19, "magnetic_order": "none", "formation_energy_with_spin_orbit_eV_per_atom": -0.037, "band_gap_with_spin_orbit_eV": 0.0, "states_at_fermi_level_with_spin_orbit_per_eV_per_atom": 0.31, "dimensions_of_bonding": 3, "is_polar": false, "nearest_neighbours_Å": {"Au–Ga": 2.6, "Au–Sb": 2.64}, "neighbours": {"Au1": "4 Ga (1 at 2.60, 2 at 2.68 and 1 at 3.10 Å) and 4 Au (1 at 2.76, 2 at 2.80 and 1 at 2.86 Å)", "Au2": "3 Sb (2 at 2.64 and 1 at 3.06 Å) and 2 Au at 2.74 Å", "Au3": "2 Sb at 2.64 and 2.75 Å, 2 Ga at 2.67 Å and 2 Au at 2.76 and 2.86 Å", "Ga": "6 Au (5 at 2.60 to 2.68 and 1 at 3.10 Å)", "Sb": "5 Au (3 at 2.64, 1 at 2.75 and 1 at 3.06 Å)"}, "shortest_distances_of_other_pairs_Å": {"Ga–Ga": 3.35}, "lowest_mixture_of_other_formulas": [{"formula": "Au3Ga2", "space_group": "Pnma", "share_of_atoms": 0.5, "formation_energy_eV_per_atom": -0.187, "structure_is_from": "Alexandria"}, {"formula": "AuSb2", "space_group": "Pa-3", "share_of_atoms": 0.3, "formation_energy_eV_per_atom": -0.059, "structure_is_from": "the Materials Project"}, {"formula": "Au", "share_of_atoms": 0.2}], "energy_above_that_mixture_meV_per_atom": 79, "lower_form_from_a_second_start": {"space_group": "P2_1/m", "cell": {"a": 4.201, "b": 3.264, "c": 15.786, "beta": 102.41}, "sites": [["Au", "2e", 0.1732, 0.25, 0.4047], ["Au", "2e", 0.2346, 0.25, 0.9697], ["Au", "2e", 0.5732, 0.25, 0.2805], ["Ga", "2e", 0.3107, 0.25, 0.574], ["Sb", "2e", 0.9824, 0.25, 0.172]]}}, "structure": {"cell": {"a": 4.068, "b": 4.406, "c": 13.236, "beta": 102.17}, "sites": [["Au", "2e", 0.0781, 0.25, 0.444], ["Au", "2e", 0.3579, 0.25, 0.9466], ["Au", "2e", 0.458, 0.25, 0.2938], ["Ga", "2e", 0.5975, 0.25, 0.597], ["Sb", "2e", 0.8473, 0.25, 0.1572]], "relaxed_in": "r²SCAN", "before_relaxation": {"source": "a calculated one from the Alexandria database", "space_group": "P2_1/m", "cell": {"a": 4.85, "b": 4.375, "c": 11.139, "beta": 100.11}, "sites": [["Au", "2e", 0.0257, 0.25, 0.4116], ["Au", "2e", 0.3333, 0.25, 0.9591], ["Au", "2e", 0.4725, 0.25, 0.2727], ["Ga", "2e", 0.4004, 0.25, 0.6032], ["Sb", "2e", 0.9254, 0.25, 0.1439]]}}, "notes_on_the_results": {"notes": ["The crystal's relaxation moved far from the starting structure.", "Started from a learned potential's guess instead, DFT relaxes the crystal into another form, with space group P2_1/m and 21.14 Å³ per atom, which is 7 meV per atom lower, and which the energy above the hull doesn't count.", "Neighbours in that form: Au1 has 5 Ga (1 at 2.61 and 4 at 2.68 Å) and 4 Au (2 at 2.84 and 2 at 3.26 Å). Au2 has 3 Sb (2 at 2.76 and 1 at 3.57 Å) and 4 Au (2 at 2.76 and 2 at 2.88 Å) [2 more Au at 3.26 Å]. Au3 has 2 Sb at 2.67 and 2.70 Å, 2 Ga at 2.77 Å and 4 Au (2 at 2.84 and 2 at 3.26 Å). Ga has 7 Au (1 at 2.61, 4 at 2.68 and 2 at 2.77 Å). Sb has 6 Au (4 at 2.67 to 2.76 and 2 at 3.57 to 3.59 Å) and 2 Sb at 3.26 Å. The shortest Ga–Ga distance is 3.26 Å.", "The other values and the later notes are of the crystal, and not of that form.", "No lower state came from starting with parallel spins."]}, "run_times": {"relaxation_and_ground_state": ["The learned potential PET-MAD, first guess at the structure, which DFT may not use (10 atoms): 22 s on 4 vCPUs (AMD EPYC).", "r²SCAN single point, 6 runs (10 atoms): from 22 s (168 k-points, light settings) to 28 s (50 k-points, spin-polarised) on 4 vCPUs (Intel Xeon), summing to 2.5 min.", "r²SCAN single point, 12 runs: from 6 s (10 atoms, 168 k-points, spin-polarised, light settings) to 48 s (20 atoms, 80 k-points, spin-polarised, light settings) on 16 vCPUs, summing to 3.6 min.", "r²SCAN relaxation, 6 runs (10 atoms): from 9 s (60 k-points, 6 steps) to 89 s (192 k-points, 15 steps) on 16 vCPUs, summing to 3.9 min.", "r²SCAN single point with band energies (10 atoms, 200 k-points, bands at 298 k-points): 53 s on 16 vCPUs (Intel Xeon).", "r²SCAN single point with density of states (10 atoms, 96 k-points, 768-point k-mesh for the density of states): 12 s on 16 vCPUs (AMD EPYC).", "r²SCAN+SOC single point with density of states (10 atoms, 96 k-points, 768-point k-mesh for the density of states): 48 s on 16 vCPUs (Intel Xeon).", "Together these used 2.7 vCPU-hours."]}}